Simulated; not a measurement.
{"material": "Cu3SbSe4", "space_group": "I-42m (121)", "method": "Plane-wave PAW DFT in our DFT code, on a perfect, fully ordered crystal, which may really be disordered, or stable only at another pressure or temperature. The main method, r²SCAN, relaxed it at 0 K within its space group, and searched its primitive cell for a lower electronic or magnetic state. Its Fermi surface is in r²SCAN, PBEsol, LAK (the meta-GGA of Lebeda, Aschebrock and Kümmel), HSE06 and r²SCAN with spin–orbit coupling, all from that structure and any moments, with no further search. Spin–orbit coupling is left out unless it's named. The interpolated bands were cut into sheets at a row of energies, for a thermal mean at 295 K, and Chambers's formula was summed over the electrons' semiclassical orbits on them, without magnetic breakdown. Except in any section on phonons, the scattering isn't calculated. Every state is assumed to have either the same mean free path λ or the same relaxation time, whose size then cancels from the weak-field Hall coefficient.", "definitions": "The Hall tensor R is that of E = (R B) × J, and is negative for electrons. Its mean is a third of its trace. The Hall density is 1/|eR|, from that mean, and counts the carriers only for a single round pocket. ρλ is the resistivity times an equal path, and its mean is that of the mean conductivity. The Hall mobility is the size of the mean R over the mean resistivity, so in an anisotropic metal it mixes directions. It's left out where the anisotropy is extreme, or puts it above the mobility for every choice of axes. The ballistic conductance is per area of the named plane. x lies along a, y in the plane of a and b, and z at right angles to both.", "tests": "Our tests, as shares of a Hall tensor's largest component (or of 0.5e-10 m³/C, if that is more), for assumed scattering: in the main method, finer meshes and sheets moved about 4,000 metals' tensors at 0 K by a median 0.3%, about one in 100 by over 10%, and the worst by 56%. Our own sum over the triangles stands in for the orbits where the usual sheets failed, where ρλ differs over tenfold between directions, or where the tensors at 0 and 295 K lie very far apart. In PBEsol, VASP with BoltzTraP2 repeated 131 cells of up to 8 atoms within a median 2.5% for equal paths and 5% for equal times, though a tenth were over about 20% off, and the worst 73%. The finer settings moved the mean transverse magnetoresistance at 100 T nm by a median 0.3% of itself and up to 20%, where it's over 0.001%. HSE06's k-mesh is twice as coarse as the others', and neither it nor the phonons' meshes were tested.", "lab_check": "Our Hall coefficients missed their lab check, which was fixed beforehand for equal paths. In 15 nonmagnetic compounds at room temperature, two of them silicides and none an aluminide, the main method's differed from the measured ones by a median 59%, with one sign wrong, and 5 of 14 elements' signs were wrong too. For equal times the compounds' differed by 57%, with no sign wrong. With the phonons' own scattering they differed by 39%, with no sign wrong, in the 14 that gave a value. Most of the measurements are of films or were read off figures, and three doubtful ones were left out. Other studies of three of our worst misses, which we looked for only afterwards, differ from those used by up to tenfold and lie nearer to ours, so these figures may overstate our errors up to twofold.", "doubts": ["Some of these results are doubtful; see the notes after them."], "with_the_phonons'_scattering": "Its phonons weren't calculated, so its stability is unchecked too.", "Hall_coefficient_at_295_K_for_assumed_scattering_1e-10_m3_C": {"r²SCAN": {"equal_mean_free_paths": {"field along a": 19.6, "field along c": -1.04, "mean": 12.7}, "equal_relaxation_times": {"field along a": 8.27, "field along c": -7.82, "mean": 2.9}}, "PBEsol": {"equal_mean_free_paths": {"field along a": 12.9, "field along c": 0.718, "mean": 8.87}, "equal_relaxation_times": {"field along a": 7.07, "field along c": -2.36, "mean": 3.93}}, "LAK": {"equal_mean_free_paths": {"field along a": 24.6, "field along c": -3.88, "mean": 15.1}, "equal_relaxation_times": {"field along a": 3.92, "field along c": -20.5, "mean": -4.23}}, "HSE06": {"equal_mean_free_paths": {"field along a": -12.2, "field along c": -126.0, "mean": -50.3}, "equal_relaxation_times": {"field along a": -456.0, "field along c": -530.0, "mean": -481.0}}, "r²SCAN with spin–orbit coupling": {"equal_mean_free_paths": {"field along a": 17.8, "field along c": -4.29, "mean": 10.4}, "equal_relaxation_times": {"field along a": 0.925, "field along c": -14.7, "mean": -4.28}}}, "its_mean_for_equal_paths": {"sign": "The methods disagree on its sign.", "range_across_methods_1e-10_m3_C": 65.4, "as_percent_of_their_mean_size": 340.0, "equal_times_give_the_opposite_sign_in": ["LAK", "r²SCAN with spin–orbit coupling"]}, "from_that_mean": {"r²SCAN": {"sign": "as of holes", "Hall_density_1e22_per_cm3": 0.49, "Hall_density_per_atom": 0.111, "Hall_mobility_for_each_nm_of_path_cm2_V_s": 2.43}, "PBEsol": {"sign": "as of holes", "Hall_density_1e22_per_cm3": 0.704, "Hall_density_per_atom": 0.159, "Hall_mobility_for_each_nm_of_path_cm2_V_s": 2.14}, "HSE06": {"sign": "as of electrons", "Hall_density_1e22_per_cm3": 0.124, "Hall_density_per_atom": 0.0281, "Hall_mobility_for_each_nm_of_path_cm2_V_s": 1.1}}, "by_band_in_r²SCAN_for_equal_paths": {"about": "The bands near the Fermi level, upwards in energy, but for those with next to no part. Two that a screw axis sticks together on a face of the zone count as one.", "bands": [{"percent_of_the_conductivity": 14.0, "part_of_the_mean_Hall_coefficient_1e-10_m3_C": 7.88}, {"percent_of_the_conductivity": 44.3, "part_of_the_mean_Hall_coefficient_1e-10_m3_C": 16.3}, {"percent_of_the_conductivity": 41.7, "part_of_the_mean_Hall_coefficient_1e-10_m3_C": -11.4}]}, "magnetoresistance": {"about": "The rise of the resistivity in a field, in % and to no finer than 0.001, for equal paths. It depends only on the field times the path. A mean is over fields and currents along x, y and z. These values have no lab check.", "transverse_mean": {"r²SCAN": {"100 T nm": 2.2, "1000 T nm": 69.0}, "PBEsol": {"100 T nm": 2.2, "1000 T nm": 63.0}, "LAK": {"100 T nm": 2.4, "1000 T nm": 84.0}, "HSE06": {"100 T nm": 6.3, "1000 T nm": 240.0}, "r²SCAN with spin–orbit coupling": {"100 T nm": 1.9, "1000 T nm": 66.0}}, "longitudinal_mean": {"r²SCAN": {"100 T nm": 1.9, "1000 T nm": 29.0}, "PBEsol": {"100 T nm": 2.1, "1000 T nm": 36.0}, "LAK": {"100 T nm": 1.9, "1000 T nm": 26.0}, "HSE06": {"100 T nm": 3.5, "1000 T nm": 23.0}, "r²SCAN with spin–orbit coupling": {"100 T nm": 1.3, "1000 T nm": 23.0}}, "in_r²SCAN_at_100_T_nm": {"field along x": {"current along x": 1.7, "current along y": 1.7, "current along z": 2.7}, "field along y": {"current along x": 1.7, "current along y": 1.7, "current along z": 2.7}, "field along z": {"current along x": 2.2, "current along y": 2.2, "current along z": 2.4}}}, "Fermi_surface": {"r²SCAN": {"rho_lambda_1e-16_ohm_m2": {"along a": 46.6, "along c": 70.5, "mean": 52.5}, "mean_speed_1e5_m_s": 3.56, "ballistic_conductance_1e15_S_m2": {"(001)": 0.119, "(100)": 0.154, "(110)": 0.156, "(101)": 0.147, "(111)": 0.151}}, "PBEsol": {"rho_lambda_1e-16_ohm_m2": {"along a": 36.8, "along c": 55.5, "mean": 41.5}, "mean_speed_1e5_m_s": 3.79, "ballistic_conductance_1e15_S_m2": {"(001)": 0.153, "(100)": 0.196, "(110)": 0.196, "(101)": 0.186, "(111)": 0.191}}, "LAK": {"rho_lambda_1e-16_ohm_m2": {"along a": 63.7, "along c": 91.7, "mean": 70.9}, "mean_speed_1e5_m_s": 3.25, "ballistic_conductance_1e15_S_m2": {"(001)": 0.0892, "(100)": 0.112, "(110)": 0.114, "(101)": 0.108, "(111)": 0.111}}, "HSE06": {"rho_lambda_1e-16_ohm_m2": {"along a": 433.0, "along c": 513.0, "mean": 457.0}, "mean_speed_1e5_m_s": 2.71, "ballistic_conductance_1e15_S_m2": {"(001)": 0.015, "(100)": 0.0168, "(110)": 0.0171, "(101)": 0.0167, "(111)": 0.0168}}, "r²SCAN with spin–orbit coupling": {"rho_lambda_1e-16_ohm_m2": {"along a": 49.8, "along c": 75.9, "mean": 56.2}, "mean_speed_1e5_m_s": 3.4, "ballistic_conductance_1e15_S_m2": {"(001)": 0.108, "(100)": 0.141, "(110)": 0.146, "(101)": 0.137, "(111)": 0.142}}}, "at_0_K": {"Hall_coefficient_1e-10_m3_C": {"r²SCAN": {"equal_mean_free_paths": {"field along a": 20.7, "field along c": -1.36, "mean": 13.4}, "equal_relaxation_times": {"field along a": 8.68, "field along c": -8.34, "mean": 3.01}}, "PBEsol": {"equal_mean_free_paths": {"field along a": 13.9, "field along c": 0.706, "mean": 9.47}, "equal_relaxation_times": {"field along a": 7.69, "field along c": -2.46, "mean": 4.3}}, "LAK": {"equal_mean_free_paths": {"field along a": 25.0, "field along c": -5.86, "mean": 14.7}, "equal_relaxation_times": {"field along a": 3.12, "field along c": -21.9, "mean": -5.23}}, "HSE06": {"equal_mean_free_paths": {"field along a": 262.0, "field along c": 99.0, "mean": 207.0}, "equal_relaxation_times": {"field along a": -729.0, "field along c": -830.0, "mean": -763.0}}, "r²SCAN with spin–orbit coupling": {"equal_mean_free_paths": {"field along a": 19.4, "field along c": -4.56, "mean": 11.4}, "equal_relaxation_times": {"field along a": 0.85, "field along c": -15.8, "mean": -4.69}}}, "largest_change_of_a_component_with_finer_meshes_and_sheets_in_r²SCAN": {"equal_mean_free_paths": {"1e-10_m3_C": 0.038, "percent_of_the_largest_component": 0.2}, "equal_relaxation_times": {"1e-10_m3_C": 0.02, "percent_of_the_largest_component": 0.2}}}, "copper_calculated_likewise": {"Hall_coefficient_at_295_K_1e-10_m3_C": {"with_the_phonons'_scattering": {"r²SCAN": -0.399, "PBEsol": -0.389, "RPBE": -0.477}, "equal_mean_free_paths": {"r²SCAN": -0.357, "PBEsol": -0.358, "LAK": -0.35, "HSE06": -0.375}, "equal_relaxation_times": {"r²SCAN": -0.452, "PBEsol": -0.453, "LAK": -0.444, "HSE06": -0.472}}, "transverse_magnetoresistance_at_100_T_nm_percent": {"r²SCAN": 0.027, "PBEsol": 0.027, "LAK": 0.027, "HSE06": 0.028}}, "structure_in_r²SCAN": {"conventional_cell": {"lengths_A": [5.664, 5.664, 11.2894], "angles_deg": [90.0, 90.0, 90.0]}, "primitive_vectors_A": [[-2.832, 2.832, 5.6447], [2.832, -2.832, 5.6447], [2.832, 2.832, -5.6447]], "fractional_sites": [["Cu", 0.0, 0.0, 0.0], ["Cu", 0.75, 0.25, 0.5], ["Cu", 0.25, 0.75, 0.5], ["Sb", 0.5, 0.5, 0.0], ["Se", 0.3676, 0.3676, 0.4677], ["Se", 0.8999, 0.8999, 0.5323], ["Se", 0.6324, 0.1001, 0.0], ["Se", 0.1001, 0.6324, 0.0]]}, "notes_on_the_results": {"doubts": ["In HSE06 its Fermi surface is small, so a slight shift of its bands or slight doping could change these values greatly."]}, "run_times": ["r²SCAN relaxation of the crystal, with a search for lower electronic states, in our DFT code (8 atoms): 309 s on 32 vCPUs (AMD EPYC).", "r²SCAN Fermi sheets at 295 K, with their orbits in a magnetic field, in our DFT code (8 atoms): 139 s on 16 vCPUs (Intel Xeon).", "r²SCAN Fermi sheets at 0 K, with their orbits in a magnetic field, in our DFT code, 2 runs (8 atoms): 36 to 203 s each on 16 vCPUs (AMD EPYC, Intel Xeon).", "PBEsol Fermi sheets at 295 K, with their orbits in a magnetic field, in our DFT code (8 atoms): 87 s on 16 vCPUs (Intel Xeon).", "PBEsol Fermi sheets at 0 K, with their orbits in a magnetic field, in our DFT code (8 atoms): 36 s on 16 vCPUs (Intel Xeon).", "LAK Fermi sheets at 295 K, with their orbits in a magnetic field, in our DFT code (8 atoms): 115 s on 16 vCPUs (Intel Xeon).", "LAK Fermi sheets at 0 K, with their orbits in a magnetic field, in our DFT code (8 atoms): 96 s on 16 vCPUs (Intel Xeon).", "HSE06 Fermi sheets at 295 K, with their orbits in a magnetic field, in our DFT code (8 atoms): 231 s on 16 vCPUs (AMD EPYC).", "HSE06 Fermi sheets at 0 K, with their orbits in a magnetic field, in our DFT code (8 atoms): 354 s on 16 vCPUs (Intel Xeon).", "r²SCAN with spin–orbit coupling Fermi sheets at 295 K, with their orbits in a magnetic field, in our DFT code (8 atoms): 492 s on 16 vCPUs (Intel Xeon).", "r²SCAN with spin–orbit coupling Fermi sheets at 0 K, with their orbits in a magnetic field, in our DFT code (8 atoms): 310 s on 16 vCPUs (Intel Xeon)."]}